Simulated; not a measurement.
{"what": "the Pt 4f XPS line, atom by atom", "series": ["the Pt 4f line in this stack, by the atom's bonds and depth, with typical atoms of the commonest and the most unlike bondings", "the Pt 4f line of Pt in each bonding at an interface, from that of the Pt electrode there, by the stack"], "stack": "amorphous SiO₂ between Pt(111) electrodes", "model": "The clean cell has 189 atoms and an area of 101 Å², with sides of 10.0 and 10.0 Å. It repeats the electrode and the oxide with no vacuum, so it's a shorted capacitor with two interfaces, whose outer planes of metal are 21.1 Å apart. The electrode is 5 atomic planes of fcc Pt(111). It has r²SCAN's lattice. The oxide has its exact formula, with no further oxygen for the electrode. The learned potential PET-MAD melted the oxide and cooled it over 19 ps to its bulk's density, with springs that kept the electrode whole, the silica fully bonded and the layers from mixing. r²SCAN took the lowest of 2 such stacks, tried 28 local disturbances on it (none of the last round lowered it by over 0.06 eV), and relaxed its atoms and period. It is one model, and a real interface has many structures. A barrier comes from a straight line through the oxide's inner potentials, extended towards the metal, though in a glass they can bend. ", "method": "XPS binding energies by ΔSCF in VASP 6.6.1, with plane waves to 420 eV and PAW potentials, in the meta-GGA r²SCAN, the meta-GGA LAK and the GGA PBEsol, each self-consistent. A binding energy is the total energy with one core electron taken from one atom, less the ground state's, with the atoms held. The valence electrons relax about the hole. The hole is spherical and has no spin, and the other core electrons are frozen, so there are no multiplets, spin–orbit splittings, satellites or widths. The structures were relaxed beforehand in our DFT code's r²SCAN. The runs have the one k-point (¼, ¼, 0), 0.2 eV of Gaussian smearing and no spin. The electron goes to the Fermi level, so the cell stays neutral. The hole's periodic images are removed by this study's own model of a Gaussian charge between grounded plates, with the oxide's calculated optical permittivity. The metal's electrons screen the hole, partly on its own atom, whose gain is counted in the bands within about 1 eV of the Fermi level. Holes are made only in the metal and within about 5.5 Å of it, since in so small a cell a further one and its images can pull the oxide's conduction band down to the Fermi level. The PAW files are O, Pt_sv_GW and Si_GW. Where mixing didn't settle, a run went on by direct minimisation, and any error from FEXCP is that first try's.", "known_errors": "Against measurements, this study's HSE06 values (r²SCAN's at metals) were off on average by 0.32 eV (28.4%) in 55 shifts of atoms at interfaces or defects (with the right sign in 50 of the 51 of 0.3 eV or more), 0.33 eV (12.1%) in 16 shifts between layers (with the right sign in 16 of the 16 of 0.3 eV or more) and 0.42 eV (42% of a typical shift of 1 eV) in 38 lines counted from another element's or from a metal's Fermi level. Our marks are 25% with nine right signs in ten for each of the first two groups, and 0.5 eV for the third. By those, the first misses. Without GeO₂'s values, whose miss led us to change Ge's PAW file, the first group was 0.29 eV (26.6%) off, and the first misses. 49 more measured values have no calculated one. A measured peak's assignment to a bonding is itself often inferred, and some were measured on another shell, as Ga's and Ge's 3d. As a test of the frozen core, HSE06's shifts between gas molecules were set against all-electron ΔSCF in PySCF: Pt 4f was, in one shift, 0.19 eV (4%) too large. The oxide's binding energies include this model's interface dipole, and are probably too high: against 18 measurements, such stacks' barriers for electrons in our DFT code's HSE06 were 0.8 eV off on average (25%) with oxidised interfaces and 1.3 eV (42%) with stoichiometric ones, mostly too low. In r²SCAN, in two stacks on Ru, a 4 × 4 mesh of k-points lowered the metal's line by 0.12 to 0.13 eV, which can be most of a metal atom's shift, and six of the oxide's by up to 0.06 eV (6% of a shift of 1 eV). In four stacks, twice the area moved eight of the oxide's lines by −0.07 to +0.12 eV. It raised most those whose hole draws part of an electron into the oxide, as happens where the barrier is low. ", "conventions": "A shift is positive where the binding energy is higher, and counts from a layer's mean line in the clean stack: Pt 4f from that of the electrode. A mean line is that of the layer's regular inner atoms, with their mean initial state and the mean screening of up to three of them. In the oxide they are those 3 to 5.5 Å from the metal, which screens them more than it would a thick film, and so unevenly that this zero is uncertain by a few tenths of an eV. A shift's initial-state part is that of the core's Kohn–Sham level in the ground state, and its final-state part is the rest, which comes from how the hole is screened. Each binding energy is calculated as a difference from the same line in a gas. A shift uses no measured value. Bader charges are our DFT code's, in r²SCAN, without the hole. Atoms keep their numbers in the clean stack. A depth counts from the plane that divides two layers, which an interface's own atoms can lie on either side of.", "mean_lines": [{"line": "Pt 4f", "layer": "electrode", "inner_atoms": 15, "of_which_a_hole_counts_in_the_mean": 1, "shift_eV": "the zero", "standard_deviation_of_their_initial_state_shifts_in_PBEsol_eV": 0.04}], "atoms_with_a_hole": [{"atom": "Pt72", "place": "in the electrode's outer plane at interface 1", "bonds_angstrom": {"O137": 2.167, "Pt58": 2.627, "Pt75": 2.723, "Pt55": 2.778, "Pt61": 2.802, "Pt71": 2.804, "Pt59": 2.816, "Pt68": 2.819, "Pt73": 2.928}, "bader_charge": 0.14, "Pt 4f shift, eV": {"r²SCAN": 0.04, "LAK": 0.09, "PBEsol": 0.0}, "parts_of_PBEsol's_shift_eV": {"initial_state": -0.09, "final_state": 0.09}}, {"atom": "Pt65", "place": "in the electrode's outer plane at interface 1", "bonds_angstrom": {"Pt61": 2.687, "Pt64": 2.705, "Pt68": 2.757, "Pt52": 2.772, "Pt62": 2.782, "Pt66": 2.804, "Pt69": 2.818, "Pt48": 2.829, "Pt51": 2.835}, "bader_charge": -0.02, "Pt 4f shift, eV": {"r²SCAN": -0.41, "LAK": -0.38, "PBEsol": -0.42}, "parts_of_PBEsol's_shift_eV": {"initial_state": -0.43, "final_state": 0.01}}, {"atom": "Pt71", "place": "0.3 Å outside the electrode's outer plane at interface 1", "bonds_angstrom": {"Si103": 2.295, "Pt67": 2.687, "Pt70": 2.746, "Pt74": 2.757, "Pt72": 2.804, "Pt75": 2.817, "Pt68": 2.841, "Pt57": 2.974, "Pt58": 3.005, "Pt54": 3.006}, "bader_charge": -0.51, "Pt 4f shift, eV": {"r²SCAN": 0.27, "LAK": 0.36, "PBEsol": 0.18}, "parts_of_PBEsol's_shift_eV": {"initial_state": -0.19, "final_state": 0.37}}, {"atom": "Pt14", "place": "in the electrode's outer plane at interface 2", "bonds_angstrom": {"O132": 2.0, "Pt28": 2.723, "Pt15": 2.76, "Pt11": 2.767, "Pt2": 2.795, "Pt27": 2.807, "Pt3": 2.822, "Pt10": 2.829, "Pt16": 2.855, "Pt13": 2.863}, "bader_charge": 0.25, "Pt 4f shift, eV": {"r²SCAN": 0.35, "LAK": 0.41, "PBEsol": 0.29}, "parts_of_PBEsol's_shift_eV": {"initial_state": 0.19, "final_state": 0.1}}, {"atom": "Pt36", "place": "4.5 Å into the electrode from the electrode's outer plane at interface 2", "bonds_angstrom": {"Pt22": 2.726, "Pt33": 2.745, "Pt23": 2.755, "Pt19": 2.766, "Pt40": 2.782, "Pt37": 2.79, "Pt51": 2.793, "Pt39": 2.793, "Pt35": 2.796, "Pt32": 2.808, "Pt50": 2.814, "Pt54": 2.85}, "bader_charge": 0.01, "Pt 4f shift, eV": {"r²SCAN": 0.0, "LAK": 0.01, "PBEsol": -0.01}, "parts_of_PBEsol's_shift_eV": {"initial_state": -0.01, "final_state": 0.0}}], "agreement_of_the_functionals_on_those_shifts": {"margin": 0.1, "all methods": {"on_each_atom's_sign": {"agree": 3, "disagree": 0, "too_close_to_tell": 2}, "on_each_pair's_order": {"agree": 8, "disagree": 0, "too_close_to_tell": 2}}, "LAK against r²SCAN": {"on_each_atom's_sign": {"agree": 3, "disagree": 0, "too_close_to_tell": 2}, "on_each_pair's_order": {"agree": 8, "disagree": 0, "too_close_to_tell": 2}, "mean_difference": 0.048, "mean_absolute_difference_as_percent_of_the_mean_size": 22.4, "mean_absolute_difference_in_changes_between_atoms_as_percent_of_their_mean_size": 10.6}, "PBEsol against r²SCAN": {"on_each_atom's_sign": {"agree": 3, "disagree": 0, "too_close_to_tell": 2}, "on_each_pair's_order": {"agree": 8, "disagree": 0, "too_close_to_tell": 2}, "mean_difference": -0.042, "mean_absolute_difference_as_percent_of_the_mean_size": 19.6, "mean_absolute_difference_in_changes_between_atoms_as_percent_of_their_mean_size": 11.7}}, "PBEsol's initial-state shifts of all the Pt atoms, with no hole": [{"layer": "electrode", "bonded_to": "eight Pt and one O", "atoms": 6, "mean_eV": -0.17, "range_eV": [-0.28, -0.09]}, {"layer": "electrode", "bonded_to": "nine Pt and one O", "atoms": 1, "mean_eV": 0.19}, {"layer": "electrode", "bonded_to": "nine Pt", "atoms": 19, "mean_eV": -0.42, "range_eV": [-0.5, -0.34]}, {"layer": "electrode", "bonded_to": "twelve Pt", "atoms": 45, "mean_eV": -0.04, "range_eV": [-0.19, 0.12]}, {"layer": "electrode", "bonded_to": "nine Pt and one Si", "atoms": 4, "mean_eV": -0.24, "range_eV": [-0.27, -0.19]}], "median minutes for one hole on 32 CPUs, with each functional starting from the last one's orbitals": {"PBEsol": 17.3, "r²SCAN": 18.8, "LAK": 11.9}, "run_times": ["single points of the ground state in VASP, in PBEsol, then r²SCAN, then LAK (189 atoms): 2,884 s on 32 vCPUs (Intel Xeon).", "single points with a core hole in VASP, in PBEsol, then r²SCAN, then LAK, 5 runs (189 atoms): 1,879 to 3,821 s each on 32 vCPUs (AMD EPYC)."]}